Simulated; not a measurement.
{"formula": "Na2S", "space_group": "Fm-3m", "property": "a structure, formation energy and energy above competing phases from up to four learned potentials", "method": {"name": "a look by learned potentials, starting from the crystal as relaxed in r²SCAN", "program": "UPET 0.3.1; MACE 0.3.16; ASE 3.30", "run_in": "the learned potential PET-MAD", "as_run": ["Learned potentials relaxed the crystal again, with its symmetry kept, so the structure and all values here come from their relaxations and not from DFT's. They give no moments and no gap. This is PET-MAD's structure."], "in_general": "Up to four learned potentials, and not DFT, relax the crystal, its elements and its likeliest competing phases: PET-MAD 1.6 and PET-OMATPES, which learned r²SCAN, and PET-OMat and MACE-MPA-0, which learned PBE. The first that suits it gives the values. None has dispersion or tells magnetic orders apart. For nine in ten dense, nonmagnetic crystals, volume was within 1% of r²SCAN's, and energy above competing phases within 25 meV per atom. ASE relaxes each structure, and our own scripts compare their energies. A gas is taken as a solid, with a fixed correction to r²SCAN's gas in the potentials that learned that functional."}, "notes": ["potential | learned from | space group | volume (Å³ per atom) | formation energy (eV per atom) | height above the lowest mixture (meV per atom) | height above the formula's lowest other listed structure (meV per atom)", "Fixed settings of the potentials' relaxations of a crystal and its competing phases, unless a run says otherwise: BFGS moves the atoms and the cell together, in steps of up to 0.15 Å, until the forces are under 0.003 eV/Å or ten energies in a row lie within 0.04 meV per atom. It stops after 300 steps, or fewer in a cell of over 20 atoms, and has then settled only if its energy moved by under 2 meV per atom in the last fifth of those steps."], "values": {"volume_in_a_learned_potential_at_its_own_relaxed_structure_in_Å³_per_atom": 23.0, "formation_energy_in_a_learned_potential_at_its_own_relaxed_structures_in_eV_per_atom": -1.28, "energy_above_competing_phases_in_a_learned_potential_at_its_own_relaxed_structures_in_meV_per_atom": -604}, "structure": {"cell": {"a": 6.511}, "sites": [["Na", "8c", 0.25, 0.25, 0.25], ["S", "4a", 0, 0, 0]], "relaxed_in": "r²SCAN", "starting_structure": "a measured one from the Crystallography Open Database"}, "notes_on_the_results": {"notes": ["Learned potentials relaxed the crystal again, with its symmetry kept, so the structure and all values here come from their relaxations and not from DFT's. They give no moments and no gap. This is PET-MAD's structure.", "Relaxed Na₂S: space group Fm-3m, 3 atoms in the primitive cell, 23.00 Å³ per atom, 1.88 g/cm³", "{\"group\": \"Fm-3m\", \"cell\": {\"a\": 6.511}, \"sites\": [[\"Na\", \"8c\", 0.25, 0.25, 0.25], [\"S\", \"4a\", 0, 0, 0]]}", "Neighbours: Na has 4 S at 2.82 Å [NaS₄ tetrahedron]. S has 8 Na at 2.82 Å [SNa₈ cube]. The shortest Na–Na distance is 3.26 Å.", "PET-MAD | r²SCAN | Fm-3m | 23.00 | −1.280 | −604 | −34", "PET-OMATPES | r²SCAN | Fm-3m | 22.91 | −1.277 | −602 | −36", "PET-OMat | PBE | Fm-3m | 23.59 | −1.073 | −515 | −37", "MACE-MPA-0 | PBE | Fm-3m | 23.72 | −1.081 | −518 | −46", "Each potential's energies are on its own scale. It relaxed the elements too, and the listed phases that were likeliest to compete: 3 compounds of other formulas and one other structure of this formula. In PET-MAD the energy above these competing phases is −604 meV per atom, which is the height above the mixture.", "In PET-MAD, PET-OMATPES and PET-OMat, the lowest mixture is 67% Na₂S₂ (from the Materials Project, space group P6_3/mmc) and 33% elemental Na (space group Im-3m), by atoms. In MACE-MPA-0, it is 67% Na₂S₂ (from the Materials Project, space group P-62m) and 33% elemental Na (space group Im-3m), by atoms. In each potential, the formula's lowest other listed structure is Na₂S (from the Materials Project, space group Pnma).", "Relaxing the crystal took 0 steps in PET-MAD, 2 steps in PET-OMATPES, 2 steps in PET-OMat and 2 steps in MACE-MPA-0."]}, "run_times": {"this_calculation": ["The learned potentials MACE-MPA-0, PET-MAD, PET-OMat and PET-OMATPES, relaxation in each, 8 runs: from 16 s (1 atom) to 1.9 min (32 atoms) on 4 vCPUs (AMD EPYC), summing to 4.4 min."]}}